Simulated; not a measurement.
{"formula": "NbFeCoZn", "space_group": "F-43m", "property": "plasma frequency and Fermi velocity", "method": {"name": "r²SCAN", "program": "The DFT code and BoltzTraP2 26.3.1", "known_error": "In our tests on 28 metals, its plasma frequencies missed the measured ones by 13% in the median and were mostly too high, most of all in the magnets Fe and FeSn, at 1.7 and 2.6 times the measured."}, "notes": ["BoltzTraP2 interpolated the bands from 432 irreducible k-points. The sums over the Fermi surface are at 300 K, without spin–orbit coupling, averaged over magnetic domains. The plasma frequency is Drude's, unscreened. All electrons are taken to have one mean free path λ, which isn't calculated. Correlations that make electrons heavier are left out.", "These are the figures of the magnetic order that is given, and can change much with that order.", "The remaining notes are on the crystal's structure and ground state.", "r²SCAN puts the magnetic metals Cr, Fe and Co too low in energy beside many of their compounds, so one that has been made can seem unstable, most of all where that element is among its competing phases.", "r²SCAN can give a metal moments that are too large, or that the real one lacks, and can choose the wrong order."], "caution": "The crystal's structure or ground state is in some doubt; see the notes after the results.", "values": {"plasma_frequency_eV": 2.44, "rms_fermi_velocity_1e5_m_per_s": 2.59, "resistivity_times_mean_free_path_1e-16_ohm_m2": 23.2}, "structure": {"cell": {"a": 5.96}, "sites": [["Nb", "4a", 0, 0, 0], ["Fe", "4c", 0.25, 0.25, 0.25], ["Co", "4d", 0.75, 0.75, 0.75], ["Zn", "4b", 0.5, 0.5, 0.5]], "relaxed_in": "r²SCAN", "starting_structure": "a calculated one from the Open Quantum Materials Database"}, "ground_state": {"method": "r²SCAN", "program": "dft", "energy_above_hull_meV_per_atom": 144, "magnetic_order": "antiferromagnetic"}, "notes_on_the_results": {"notes": ["On their own k-mesh, these sums have 0.45 states per eV and atom at the Fermi level.", "The remaining notes are on the crystal's structure and ground state.", "In its magnetic order, a distortion strains the crystal by up to 2.0%, which is averaged out in the structure that is given."]}, "run_times": {"this_property": ["r²SCAN single point with band energies, 5 runs (8 atoms, 768 k-points, spin-polarised): from 21 s (bands at 84 k-points) to 39 s (bands at 320 k-points) on 16 vCPUs (AMD EPYC), summing to 2.6 min.", "BoltzTraP2, band interpolation and Boltzmann transport, 3 runs (8 atoms): from 5 s (12 bands, 84 irreducible k-points) to 8 s (12 bands, 432 irreducible k-points) on 4 vCPUs (AMD EPYC), summing to 19 s.", "Together these used 43 vCPU-minutes."]}}